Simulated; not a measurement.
{"formula": "Sr3ZrTi2O9", "space_group": "C2/m", "property": "elastic stiffness", "method": {"name": "r²SCAN, from the stresses under small strains with the atoms relaxed, at 0 K", "program": "dft", "known_error": "In our tests of r²SCAN on semiconductors and insulators without moments, the bulk modulus was typically 6% from the measured one (167 crystals), and the shear modulus 4%, mostly too high (57)."}, "notes": ["The remaining notes are on the crystal's structure and ground state.", "The gap in r²SCAN is typically 20 to 30% too narrow, by our tests."], "caution": "Some of these results are doubtful; see the notes after them.", "structure": {"cell": {"a": 7.921, "b": 8.026, "c": 12.522, "beta": 108.39}, "sites": [["Sr", "4g", 0, 0.2485, 0], ["Sr", "8j", 0.1702, 0.2495, 0.3396], ["Zr", "4i", 0.3343, 0, 0.1664], ["Ti", "2c", 0, 0, 0.5], ["Ti", "2d", 0, 0.5, 0.5], ["Ti", "4i", 0.1654, 0, 0.8288], ["O", "4h", 0, 0.2496, 0.5], ["O", "4i", 0.0469, 0, 0.6632], ["O", "4i", 0.0637, 0, 0.1427], ["O", "4i", 0.2601, 0, 0.5213], ["O", "4i", 0.2877, 0, 0.9939], ["O", "4i", 0.3843, 0, 0.3403], ["O", "4i", 0.3934, 0, 0.8034], ["O", "8j", 0.1644, 0.2424, 0.8313]], "relaxed_in": "r²SCAN", "starting_structure": "a calculated one from the Materials Project"}, "values": {"bulk_modulus_GPa": null, "shear_modulus_GPa": null, "young_modulus_GPa": null, "poisson_ratio": null, "elastically_stable": null, "elastic_constants_GPa": null, "density_g_per_cm3": 5.22}, "ground_state": {"method": "r²SCAN", "program": "dft", "energy_above_hull_meV_per_atom": 17, "magnetic_order": "none"}, "notes_on_the_results": {"notes": ["A strain of about 1% moves atoms by up to 0.35 Å, too far for the stresses to be taken as linear in it, so there are no reliable elastic constants. The crystal is very soft along that motion, or unstable. Atoms of the site O7, counting that element's sites in the structure's order, move furthest, one of them roughly along [02−1], under the strain ε₂ = −1%, ε₄ = +1.5% (x along a and y in the plane of a and b).", "A linear fit to the stresses all the same gives, in GPa, C₁₁ = 310, C₁₂ = 104, C₁₃ = 77.4, C₂₂ = 267, C₂₃ = 137, C₃₃ = 312, C₄₄ = 79.5, C₅₅ = 95.0, C₆₆ = 90.8, C₁₅ = 0.7, C₂₅ = 0.1, C₃₅ = 0.5, C₄₆ = 18.2 (atoms relaxed under strains of about 1%, x along a and y in the plane of a and b). Hill's mean of those gives a bulk modulus of 169 GPa and a shear modulus of 88.8 GPa. These numbers may be far off, and don't count as results."]}, "run_times": {"this_property": ["r²SCAN relaxation in a fixed cell for the elastic constants, 8 runs (30 atoms, 48 k-points): from 22 s (6 steps) to 55 s (9 steps) on 16 vCPUs, summing to 4.7 min."]}}